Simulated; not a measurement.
{"molecule": "SiF3(OPh)", "what": "The cross section and rate for the ionisation of trifluoro(phenoxy)silane by electrons, with its polarisability, in the gas", "formula": "C6H5F3OSi", "ligands": {"OPh": "phenoxo"}, "about": "Each species is calculated as one molecule in vacuum, in its lowest form found. Molecules are chosen to fill series, and some have never been made.", "series": ["The ions of Si(OPh)X3, in the gas", "The ions of SiF3X, in the gas"], "method": {"structure": "The lowest form found of the neutral, a singlet, from starts that the learned potential OrbMol-v2 proposed. It was relaxed in ωB97X-D3(BJ), in PySCF.", "cross_section": "The binary-encounter-Bethe (BEB) model of Kim and Rudd (Phys. Rev. A 50, 3954), a formula with no fitted constant, on the binding and kinetic energies of Hartree–Fock orbitals from PySCF 2.15.1. Those are in def2-TZVP. The level with the largest share (99%) of the orbital that ωB97X-D3(BJ)'s ion lacks is moved to ωB97M-V's vertical ionisation energy, as is any that lies above that, and the others keep Hartree–Fock's energies, which are often too deep. The rates depend strongly on those levels, so they're rougher than the peak. It's the total over all the ions that a collision gives, but leaves out excitation followed by autoionisation. Orbitals of like energies are listed together. Atoms beyond Ne have that basis uncontracted, and SBKJC core potentials, after Huo and Kim (Chem. Phys. Lett. 319, 576). Ionisation from those cores is left out.", "on_G₀W₀'s_levels": "The same sum, on ωB97X-D3(BJ)'s orbitals in that basis, with their binding energies from PySCF's G₀W₀ (density-fitted, by analytic continuation), and with no level moved. Each estimates a band of the photoelectron spectrum, without spin–orbit coupling, though beyond about 20 eV a real band often breaks up into satellites. Levels that DFT puts deeper than 40 eV only keep DFT's energies, and are marked so. A level's make-up is Löwdin's, in the free atoms' orbitals.", "dipole_and_polarisability": "ωB97M-V without its VV10 term, in PySCF, with all electrons in x2c-TZVPPall and diffuse functions. The polarisability is the electronic part alone, from the dipole in small static fields."}, "checks_against_measurements": ["On 13 measured peak cross sections of main-group molecules (etchants, CO2 and halides of Si, Ga, Ge and Sn), BEB on Hartree–Fock's levels is off by a mean of 1.54 Å² (20.6%), and it misses the limits that were set beforehand (20% in values, 50% in their differences, and 85% of those with the right sign). Its mean signed error is -9.8%, and its largest is 3.71 Å². Its differences between related molecules are 38% off, and 10 of the 11 that are clearly not zero have the right sign. On those 13, BEB on G₀W₀'s levels is off by 22.7%, and misses the limits too. On 7 more (alcohols, oxides of nitrogen and C2H2), which are too few to judge, the two are off by 12.5% and 20.6%, or 16.1% and 19.5% with a rough value for SiMe4.", "The rates, and the cross sections away from the peak, aren't checked.", "On 240 measured photoelectron bands up to 20 eV, of 50 small closed-shell molecules with no metal (matched in order), G₀W₀ is off by a mean of 0.24 eV (1.6%) and at most 1.0 eV, which passes the limit of 3% that was set beforehand. On 58 measured first bands of closed shells, many with heavy atoms, G₀W₀ is off by a mean of 0.15 eV (1.3%) and at most 0.5 eV, which passes the limit of 3% that was set beforehand. Radicals' aren't checked.", "On 16 measured polarisabilities (of hydrides, halides, three metallocenes and OsO4), ωB97M-V is off by a mean of 0.31 Å³ (3.6%), which passes the limit of 6% that was set beforehand, as do its trends. It had no case like this one, so this counts as unchecked."], "vertical_ionisation_energy_eV": {"ωB97M-V": 9.12, "PBE0-D3(BJ)": 9.06, "r²SCAN-D4": 8.98, "B2GP-PLYP-D3(BJ)": 9.19}, "Hartree–Fock_orbitals_[binding_eV,kinetic_eV,electrons]": [[9.2, 33.2, 2, "moved to the ionisation energy"], [9.7, 28.1, 2], [13.7, 30.8, 2], [13.8, 41.9, 2], [14.5, 39.1, 2], [15.6, 55.2, 2], [16.4, 33.1, 2], [16.8, 55.3, 2], [17.0, 37.2, 2], [18.0, 88.5, 2], [18.1, 56.0, 2], [18.5, 55.7, 2], [18.6, 69.7, 2], [18.6, 82.3, 2], [19.2, 79.0, 4], [19.4, 57.4, 2], [20.6, 62.6, 4], [20.6, 76.2, 2], [22.2, 62.8, 2], [23.1, 42.0, 2], [23.7, 47.5, 2], [28.0, 44.1, 4], [31.6, 40.8, 2], [38.7, 70.1, 2], [44.2, 102.3, 6], [306.5, 435.9, 12], [560.8, 794.3, 2], [716.2, 1013.4, 6]], "BEB_cross_section_Å²": {"10 eV": 0.187, "12 eV": 0.833, "15 eV": 1.85, "20 eV": 4.33, "30 eV": 9.64, "50 eV": 15.0, "70 eV": 16.8, "100 eV": 17.1, "200 eV": 14.5, "500 eV": 9.01, "1000 eV": 5.6}, "its_peak": {"eV": 90, "Å²": 17.2}, "BEB_rate_coefficient_for_Maxwellian_electrons_m³_per_s": {"kT = 2 eV": {"value": 3.9e-16, "with_the_methods'_highest_and_lowest_ionisation_energies": [3.8e-16, 4.1e-16]}, "kT = 3 eV": {"value": 2.8e-15, "with_the_methods'_highest_and_lowest_ionisation_energies": [2.8e-15, 2.9e-15]}, "kT = 5 eV": {"value": 1.8e-14, "with_the_methods'_highest_and_lowest_ionisation_energies": [1.8e-14, 1.8e-14]}, "kT = 10 eV": {"value": 9.8e-14, "with_the_methods'_highest_and_lowest_ionisation_energies": [9.7e-14, 9.9e-14]}}, "on_G₀W₀'s_levels": {"G₀W₀_levels_[binding_eV,kinetic_eV,electrons,make-up]": [[9.2, 37.6, 2, "84% C 2p"], [9.7, 30.2, 2, "98% C 2p"], [12.5, 46.4, 2, "56% C 2p, 21% H 1s"], [12.6, 38.4, 2, "66% C 2p, 27% O 2p"], [13.2, 40.5, 2, "67% C 2p, 25% H 1s"], [13.8, 56.1, 2, "46% O 2p, 33% C 2p"], [15.0, 37.3, 2, "67% C 2p, 23% H 1s"], [15.0, 61.5, 2, "40% F 2p, 32% C 2p"], [15.6, 57.2, 2, "40% C 2p, 37% F 2p"], [15.8, 90.4, 2, "99% F 2p"], [16.1, 60.5, 2, "50% F 2p, 29% C 2p"], [16.3, 73.0, 2, "67% F 2p"], [16.7, 52.8, 2, "44% C 2p, 27% F 2p"], [16.8, 72.7, 4, "72% F 2p"], [17.0, 78.6, 2, "92% F 2p"], [17.4, 43.9, 2, "39% C 2p, 22% F 2p"], [18.5, 75.0, 4, "82% F 2p"], [18.7, 49.6, 2, "32% C 2p, 28% F 2p"], [19.9, 58.7, 2, "46% F 2p, 23% C 2p"], [20.4, 42.0, 2, "48% C 2p, 27% C 2s"], [21.1, 47.1, 2, "31% C 2p, 24% O 2p"], [24.0, 45.1, 4, "55% C 2s, 26% C 2p"], [26.8, 41.6, 2, "66% C 2s, 20% C 2p"], [32.7, 70.7, 2, "64% O 2s"], [38.0, 105.6, 4, "88% F 2s"], [38.9, 96.1, 2, "81% F 2s"], [280.4, 435.4, 12, "99% C 1s", "DFT's"], [524.3, 793.7, 2, "100% O 1s", "DFT's"], [674.4, 1012.8, 6, "100% F 1s", "DFT's"]], "BEB_cross_section_Å²": {"10 eV": 0.154, "12 eV": 0.754, "15 eV": 2.04, "20 eV": 5.41, "30 eV": 11.6, "50 eV": 17.6, "70 eV": 19.4, "100 eV": 19.6, "200 eV": 16.5, "500 eV": 10.2, "1000 eV": 6.29}, "its_peak": {"eV": 88, "Å²": 19.7}, "BEB_rate_coefficient_for_Maxwellian_electrons_m³_per_s": {"kT = 2 eV": 4e-16, "kT = 3 eV": 3.1e-15, "kT = 5 eV": 2.1e-14, "kT = 10 eV": 1.2e-13}, "agreement": "Its first level, at 9.21 eV, is 1% above ωB97M-V's vertical ionisation energy. Its peak is 15% above that on Hartree–Fock's levels, and its rate at kT = 3 eV is 11% above theirs."}, "in_ωB97M-V": {"dipole_moment_D": 2.18, "mean_polarisability_Å³": 13.9}, "atoms_in_ωB97X-D3(BJ)_Å": "Si 0.000 0.000 0.000; F 0.632 -1.050 -0.991; F -1.512 0.204 -0.375; F 0.765 1.361 -0.218; C 0.866 -1.218 3.634; C 1.923 -1.556 4.478; C 3.242 -1.500 4.019; C 3.498 -1.101 2.708; C 2.448 -0.759 1.852; C 1.137 -0.821 2.325; O 0.057 -0.494 1.528; H -0.171 -1.256 3.973; H 1.713 -1.868 5.505; H 4.067 -1.766 4.684; H 4.526 -1.052 2.339; H 2.657 -0.447 0.825", "run_times": ["ωB97X-D3(BJ) relaxations of a neutral species, with its vibrations, and its single points in four functionals and with spin–orbit coupling, and its ions at that structure, its Hartree–Fock orbitals and its dipole in small fields, in PySCF (16 atoms): 792 s on 8 vCPUs (AMD EPYC).", "ωB97X-D3(BJ) single points of a neutral and its cation, with the neutral's Hartree–Fock orbitals and G0W0 levels, in PySCF (16 atoms): 108 s on 8 vCPUs (AMD EPYC)."]}